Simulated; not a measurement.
{"formula": "CrMnPt14", "space_group": "P4/mmm", "property": "Bader charges", "method": {"name": "r²SCAN, with Bader's analysis of the density", "program": "our DFT code", "known_error": "In our tests on over 100 crystals, our DFT code's and VASP's mean charges of an element differed by 0.01 e in the median, and by about 0.3 e at most, in perchlorates, where our DFT code's match a calculation with all the electrons."}, "notes": ["Sites are numbered by element in the order of the structure's list, and are given only where an element's atoms differ by 0.05 e or more.", "A Bader charge is not an oxidation state: in a salt it's usually smaller, and in an alloy it also counts how the atoms share the space.", "Our own script averages the atoms' charges, and gives any maximum of the density on a bond between two like atoms of a non-metal or metalloid to those atoms.", "Electrons between the atoms, as in an electride, count as an atom's unless the density has a maximum there.", "The values leave out spin–orbit coupling.", "The remaining notes are on the crystal's structure and ground state.", "r²SCAN puts the magnetic metals Cr, Fe and Co too low in energy beside many of their compounds, so one that has been made can seem unstable, most of all where that element is among its competing phases.", "r²SCAN can give a metal moments that are too large, or that the real one lacks, and can choose the wrong order."], "caution": "The crystal's structure or ground state is in some doubt; see the notes after the results.", "structure": {"cell": {"a": 5.533, "c": 7.888}, "sites": [["Cr", "1a", 0, 0, 0], ["Mn", "1c", 0.5, 0.5, 0], ["Pt", "1b", 0, 0, 0.5], ["Pt", "1d", 0.5, 0.5, 0.5], ["Pt", "2e", 0, 0.5, 0.5], ["Pt", "2f", 0, 0.5, 0], ["Pt", "8r", 0.2493, 0.2493, 0.2434]], "relaxed_in": "r²SCAN", "starting_structure": "a calculated one from the Alexandria database"}, "values": {"mean_charges_e": {"Cr": 1.22, "Mn": 1.14, "Pt": -0.17}, "charges_of_unlike_sites_e": {"Pt1": -0.02, "Pt2": -0.04, "Pt3": -0.05, "Pt4": -0.29, "Pt5": -0.2}, "mean_basin_volumes_Å3": {"Cr": 9.3, "Mn": 9.4, "Pt": 15.9}}, "ground_state": {"method": "r²SCAN", "program": "our DFT code", "energy_above_hull_meV_per_atom": 12, "magnetic_order": "ferrimagnetic", "kind_of_order_is_decided_in_this_method": false}, "notes_on_the_results": {"notes": ["The remaining notes are on the crystal's structure and ground state.", "The magnetic order is undecided, since the lowest states are too close to rank with confidence."]}, "run_times": {"this_property": ["Our DFT code, r²SCAN single point with Bader charges (16 atoms, 864 k-points, spin-polarised): 54 s on 16 vCPUs (AMD EPYC)."]}}